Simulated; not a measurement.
{"material": "amorphous W₅₀B₄₀Ti₁₀", "nominal_atomic_percent": {"B": 40.0, "Ti": 10.0, "W": 50.0}, "how_its_cells_were_made": "The learned potential PET-MAD-S 1.6 cooled 6 melts of about 100 atoms (starting temperature 4400 to 4500 K) at 120 K/ps, with its pressure corrected to DFT's, to 45% of their starting temperature, and then to 300 K in a few ps. VASP, in r²SCAN at one k-point, without spin, then relaxed each glass's atoms and volume at 0 K. So fast a quench leaves more disorder than a real glass has, and the composition may really crystallise or unmix.", "cell": "Number 5 of 6. One cell's values scatter about the glass's.", "atoms_in_the_cell": {"B": 40, "Ti": 10, "W": 50}, "structure": {"method": "A learned potential's quench, relaxed in r²SCAN by VASP.", "cubic_cell_side_angstrom": 10.659, "positions_angstrom": {"B": [[5.55, 6.07, 3.95], [3.6, 7.68, 10.12], [9.71, 6.04, 3.87], [2.13, 6.86, 9.44], [9.2, 4.44, 10.53], [7.44, 5.26, 0.05], [5.48, 10.03, 0.43], [3.51, 2.16, 1.98], [1.28, 4.45, 4.07], [8.93, 1.54, 6.46], [0.88, 2.69, 4.66], [8.63, 2.98, 7.3], [3.7, 3.42, 0.74], [8.07, 6.87, 10.32], [8.03, 8.25, 7.55], [3.01, 6.0, 5.97], [9.25, 1.62, 2.17], [7.85, 0.58, 5.5], [9.89, 7.8, 0.82], [4.9, 0.76, 8.3], [4.47, 1.35, 3.26], [0.92, 8.06, 9.03], [1.4, 10.55, 0.71], [5.9, 9.92, 2.11], [8.52, 9.73, 4.5], [8.2, 10.14, 10.11], [7.87, 6.91, 8.59], [2.76, 9.23, 5.45], [8.72, 5.46, 9.09], [1.86, 10.19, 7.03], [1.04, 9.87, 2.26], [5.96, 5.2, 8.27], [0.81, 2.17, 8.96], [1.38, 5.61, 8.28], [6.51, 6.58, 5.32], [8.3, 9.96, 2.66], [10.3, 4.55, 1.16], [0.45, 8.99, 7.63], [4.33, 8.17, 8.55], [3.51, 2.79, 6.21]], "Ti": [[6.66, 9.39, 5.91], [10.18, 6.82, 7.41], [5.06, 4.69, 5.76], [1.55, 8.32, 0.6], [9.98, 4.25, 5.64], [3.54, 9.91, 9.79], [0.39, 9.3, 5.32], [4.98, 1.71, 10.43], [9.18, 10.01, 6.97], [9.17, 1.17, 8.92]], "W": [[4.65, 9.91, 4.09], [2.25, 8.47, 3.44], [9.93, 8.43, 2.97], [9.47, 8.57, 9.39], [4.25, 9.77, 6.99], [1.03, 6.61, 4.96], [3.41, 5.62, 3.37], [2.27, 7.79, 7.25], [7.62, 3.4, 9.35], [2.41, 0.75, 5.1], [10.32, 2.48, 0.3], [0.74, 6.23, 2.33], [3.13, 3.12, 4.06], [6.95, 1.24, 7.55], [5.58, 3.33, 2.99], [10.34, 4.01, 8.4], [7.61, 5.18, 4.0], [9.85, 10.26, 0.93], [4.47, 8.17, 1.67], [3.29, 10.51, 1.89], [5.35, 4.41, 10.38], [7.44, 8.58, 0.9], [9.89, 3.64, 3.11], [1.74, 3.87, 1.71], [5.98, 5.98, 1.8], [0.84, 10.54, 9.2], [3.79, 5.83, 8.21], [8.75, 6.09, 1.75], [7.77, 5.07, 6.99], [5.13, 1.57, 5.6], [5.74, 7.04, 9.99], [1.91, 4.2, 6.44], [0.45, 1.58, 6.76], [7.72, 3.46, 1.52], [3.23, 5.81, 0.58], [4.32, 7.49, 5.14], [6.86, 0.8, 3.52], [2.88, 1.49, 7.95], [7.45, 2.87, 5.27], [6.04, 7.28, 7.35], [2.3, 1.73, 0.05], [6.88, 8.14, 3.47], [1.04, 1.43, 2.55], [2.41, 3.92, 9.42], [7.37, 0.81, 0.89], [0.21, 6.05, 10.24], [8.71, 7.41, 5.37], [5.03, 3.17, 7.97], [6.46, 9.72, 8.91], [9.79, 1.09, 4.43]]}}, "density": {"method": "The volume that VASP's r²SCAN gave after the learned potential's quench.", "known_error": "Against 31 measured amorphous metals it was 3% high on average, and its root-mean-square error in a change was 9%.", "g_per_cm3": 13.9}, "resistivity": {"method": "Calculated by the Kubo–Greenwood formula, in r²SCAN without spin, by our plane-wave PAW DFT code, at 500 eV on a shifted 3×3×3 mesh. The formula's delta function is broadened to a half-width of 0.1 eV at 1/e of its height. The conductivity is averaged over the axes. The structure is VASP's relaxed one, with no thermal motion, so the temperature enters only by the Fermi function. Spin–orbit coupling, localisation beyond the cell, and a real sample's impurities, voids and surfaces are left out.", "known_error": "It narrowly missed our bar on 93 measured amorphous metals with under 40% of Mn, Fe and Co. It was about 10% low on average, and the root-mean-square error of the logarithm was 26% (32% among films), against 53% for one constant. By a split made afterwards, the 71 that are based on transition metals give 21% against 28%, with 83% of clearly different pairs in the right order, where our bar is 85%. All ten that measure over 300 µΩ cm came out at 0.4 to 0.7 of that. Only one of the 93 held nitrogen, and none was a boride or phosphide of an early transition metal.", "at_300_k_microohm_cm": 166.0, "at_other_broadenings_microohm_cm": {"0.05 eV": 180.0, "0.2 eV": 170.0, "0.4 eV": 164.0}, "notes_on_the_results": {"cautions": ["Among the checked alloys that were calculated at 100 to 200 µΩ cm, one constant did as well as this method (22%), so a small difference from another such alloy may not be real."]}}, "density_of_states": {"method": "Our sums over the same levels, in r²SCAN without spin, by our plane-wave PAW DFT code, each broadened by exp(−x²/s²) with s = 0.15 eV, and counting both spins.", "known_error": "It wasn't checked against measurements. A measured Sommerfeld coefficient is larger than the bare one, by the electrons' coupling to vibrations and spins.", "at_the_fermi_level_per_ev_and_atom": 0.43}, "run_times": ["r²SCAN ground state and Kubo–Greenwood sums in our DFT code (100 atoms): 130 s on 16 vCPUs (AMD EPYC)."]}